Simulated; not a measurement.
{"series": "Adatoms on Rh(111) under 1.5% of biaxial tension", "what_changes": "the adatom", "about": "These values are gathered from the members' own records, and the series may have further members that aren't given here. A pair of members is compared in the methods that have both. The methods disagree on it if two put it in opposite orders, each by more than any stated margin, and it's otherwise too close to tell if one is within that margin. Signs are counted likewise. A percentage is null where the mean size is within the margin. Agreement between methods doesn't show that they're right.", "quantities": [{"quantity": "barrier for hopping, in the easiest direction, in eV", "methods_and_checks": ["Plane-wave PAW in the DFT code. Sites and paths were searched on a learned potential that was corrected to each member's first method, and were converged in every semilocal one, while any hybrid's values are single points. A barrier for hopping is the highest saddle on the lowest route that was found from the adatom's lowest site to a copy of it, less that site's energy. On flat faces, mostly of metals, r²SCAN+rVV10's barriers have a median error of 26% against 87 measurements, which misses our mark of 20%. No strained, capped, alloyed or partly covered metal was among them."], "members": [{"member": "Al", "note": "Its own record lists a doubt.", "PBEsol": 0.228, "r²SCAN+rVV10": 0.231, "RPBE": 0.207}, {"member": "Ti", "note": "Its own record lists a doubt.", "PBEsol": 0.319, "r²SCAN+rVV10": 0.319, "RPBE": 0.287}, {"member": "Mn", "note": "Its own record lists a doubt.", "PBEsol": 0.152, "r²SCAN+rVV10": 0.121, "RPBE": 0.122}, {"member": "Co", "note": "Its own record lists a doubt.", "PBEsol": 0.247, "r²SCAN+rVV10": 0.144, "RPBE": 0.184}, {"member": "Ni", "note": "Its own record lists a doubt.", "PBEsol": 0.161, "r²SCAN+rVV10": 0.208, "RPBE": 0.153}, {"member": "Cu", "note": "Its own record lists a doubt.", "PBEsol": 0.124, "r²SCAN+rVV10": 0.124, "RPBE": 0.103}, {"member": "Mo", "note": "Its own record lists a doubt.", "PBEsol": 0.468, "r²SCAN+rVV10": 0.454, "RPBE": 0.433}, {"member": "Ru", "note": "Its own record lists a doubt.", "PBEsol": 0.343, "r²SCAN+rVV10": 0.17, "RPBE": 0.223}, {"member": "Rh", "note": "Its own record lists a doubt.", "PBEsol": 0.196, "r²SCAN+rVV10": 0.181, "RPBE": 0.159}, {"member": "Ag", "note": "Its own record lists a doubt.", "PBEsol": 0.097, "r²SCAN+rVV10": 0.09, "RPBE": 0.072}, {"member": "Ta", "note": "Its own record lists a doubt.", "PBEsol": 0.417, "r²SCAN+rVV10": 0.423, "RPBE": 0.385}, {"member": "W", "note": "Its own record lists a doubt.", "PBEsol": 0.471, "r²SCAN+rVV10": 0.472, "RPBE": 0.436}, {"member": "Ir", "note": "Its own record lists a doubt.", "PBEsol": 0.32, "r²SCAN+rVV10": 0.228, "RPBE": 0.26}, {"member": "Pt", "note": "Its own record lists a doubt.", "PBEsol": 0.178, "r²SCAN+rVV10": 0.192, "RPBE": 0.165}, {"member": "Au", "note": "Its own record lists a doubt.", "PBEsol": 0.144, "r²SCAN+rVV10": 0.135, "RPBE": 0.112}], "agreement": {"margin": 0.02, "all methods": {"on_each_member's_sign": {"agree": 15, "disagree": 0}, "on_each_pair's_order": {"agree": 81, "disagree": 9, "too_close_to_tell": 15}}, "r²SCAN+rVV10 against PBEsol": {"on_each_member's_sign": {"agree": 15, "disagree": 0}, "on_each_pair's_order": {"agree": 81, "disagree": 9, "too_close_to_tell": 15}, "mean_difference": -0.0249, "mean_absolute_difference_as_percent_of_the_mean_size": 13.3, "mean_absolute_difference_in_changes_between_members_as_percent_of_their_mean_size": 38.7}, "RPBE against PBEsol": {"on_each_member's_sign": {"agree": 15, "disagree": 0}, "on_each_pair's_order": {"agree": 90, "disagree": 2, "too_close_to_tell": 13}, "mean_difference": -0.0376, "mean_absolute_difference_as_percent_of_the_mean_size": 14.6, "mean_absolute_difference_in_changes_between_members_as_percent_of_their_mean_size": 18.1}}}, {"quantity": "adsorption energy, in eV", "methods_and_checks": ["Plane-wave PAW in the DFT code. Sites and paths were searched on a learned potential that was corrected to each member's first method, and were converged in every semilocal one, while any hybrid's values are single points. An adsorption energy is from the clean slab and the free atom, and is negative where the atom binds. Against 26 measured adsorption energies of metal atoms, nearly all on metals, r²SCAN+rVV10's median error is 26% (0.53 eV; always guessing the measured median gives 15%), and it binds too strongly in 21. That misses our mark of 10%."], "members": [{"member": "Al", "note": "Its own record lists a doubt.", "PBEsol": -4.855, "r²SCAN+rVV10": -4.842, "RPBE": -4.041}, {"member": "Ti", "note": "Its own record lists a doubt.", "PBEsol": -7.185, "r²SCAN+rVV10": -6.273, "RPBE": -5.992}, {"member": "Mn", "note": "Its own record lists a doubt.", "PBEsol": -4.025, "r²SCAN+rVV10": -3.753, "RPBE": -3.087}, {"member": "Co", "note": "Its own record lists a doubt.", "PBEsol": -4.494, "r²SCAN+rVV10": -3.847, "RPBE": -3.259}, {"member": "Ni", "note": "Its own record lists a doubt.", "PBEsol": -4.323, "r²SCAN+rVV10": -3.813, "RPBE": -3.22}, {"member": "Cu", "note": "Its own record lists a doubt.", "PBEsol": -3.447, "r²SCAN+rVV10": -3.458, "RPBE": -2.596}, {"member": "Mo", "note": "Its own record lists a doubt.", "PBEsol": -5.846, "r²SCAN+rVV10": -4.681, "RPBE": -4.481}, {"member": "Ru", "note": "Its own record lists a doubt.", "PBEsol": -5.542, "r²SCAN+rVV10": -4.658, "RPBE": -4.074}, {"member": "Rh", "note": "Its own record lists a doubt.", "PBEsol": -5.035, "r²SCAN+rVV10": -4.241, "RPBE": -3.694}, {"member": "Ag", "note": "Its own record lists a doubt.", "PBEsol": -2.807, "r²SCAN+rVV10": -2.869, "RPBE": -1.979}, {"member": "Ta", "note": "Its own record lists a doubt.", "PBEsol": -8.854, "r²SCAN+rVV10": -8.218, "RPBE": -7.387}, {"member": "W", "note": "Its own record lists a doubt.", "PBEsol": -7.455, "r²SCAN+rVV10": -6.541, "RPBE": -6.065}, {"member": "Ir", "note": "Its own record lists a doubt.", "PBEsol": -6.035, "r²SCAN+rVV10": -5.272, "RPBE": -4.569}, {"member": "Pt", "note": "Its own record lists a doubt.", "PBEsol": -5.244, "r²SCAN+rVV10": -4.956, "RPBE": -4.06}, {"member": "Au", "note": "Its own record lists a doubt.", "PBEsol": -3.412, "r²SCAN+rVV10": -3.495, "RPBE": -2.476}], "agreement": {"margin": 0.02, "all methods": {"on_each_member's_sign": {"agree": 15, "disagree": 0}, "on_each_pair's_order": {"agree": 98, "disagree": 6, "too_close_to_tell": 1}}, "r²SCAN+rVV10 against PBEsol": {"on_each_member's_sign": {"agree": 15, "disagree": 0}, "on_each_pair's_order": {"agree": 99, "disagree": 6}, "mean_difference": 0.509, "mean_absolute_difference_as_percent_of_the_mean_size": 10.1, "mean_absolute_difference_in_changes_between_members_as_percent_of_their_mean_size": 25.3}, "RPBE against PBEsol": {"on_each_member's_sign": {"agree": 15, "disagree": 0}, "on_each_pair's_order": {"agree": 102, "disagree": 1, "too_close_to_tell": 2}, "mean_difference": 1.17, "mean_absolute_difference_as_percent_of_the_mean_size": 22.4, "mean_absolute_difference_in_changes_between_members_as_percent_of_their_mean_size": 15.1}}}]}